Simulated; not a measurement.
{"formula": "Sn6PTe3S2", "space_group": "C2/m", "property": "Mössbauer parameters", "of": {"nucleus": "119Sn"}, "method": {"name": "r²SCAN+rVV10", "program": "dft", "known_error": "In our tests its isomer shifts missed 27 measured ones by 0.12 mm/s on average, and its splittings were typically a quarter off, and too large for tin(II)."}, "notes": ["The parameters are for atoms at rest. Velocities are for the γ ray of 23.87 keV. The splitting has the sign of eQVzz, for the excited level's tabulated quadrupole moment Q of −132 mb (Stone, IAEA, INDC(NDS)-0833, 2021). A site's number counts its element's sites in the structure's order.", "The isomer shift is against CaSnO₃ or SnO₂, from the density at the nucleus by a straight line that is fitted to the measured shifts of 27 sites. How well it ranks similar crystals hasn't been tested.", "Spin–orbit coupling is left out, which can move the gradients at and beside Sn and Te. In our tests it moved some heavy elements' by next to nothing, and Bi's in Bi₂Se₃ by over half."], "values": {"sites": {"Sn1": {"isomer_shift_mm_per_s": 3.34, "quadrupole_splitting_mm_per_s": 0.52, "Vzz_1e21_V_per_m2": -6.31, "asymmetry": 0.06, "Vzz_axis": "along its bonds to P and Te"}, "Sn2": {"isomer_shift_mm_per_s": 3.36, "quadrupole_splitting_mm_per_s": 0.52, "Vzz_1e21_V_per_m2": -6.22, "asymmetry": 0.1, "Vzz_axis": "towards a neighbouring P"}}, "mean_isomer_shift_mm_per_s": 3.35}, "structure": {"cell": {"a": 7.349, "b": 12.714, "c": 7.345, "beta": 109.33}, "sites": [["Sn", "4i", 0.2486, 0, 0.7744], ["Sn", "8j", 0.2355, 0.1619, 0.2189], ["P", "2a", 0, 0, 0], ["Te", "2d", 0, 0.5, 0.5], ["Te", "4h", 0, 0.1659, 0.5], ["S", "4g", 0, 0.3299, 0]], "relaxed_in": "r²SCAN+rVV10", "starting_structure": "a calculated one from the Alexandria database"}, "ground_state": {"method": "r²SCAN+rVV10", "program": "dft", "energy_above_hull_meV_per_atom": 71, "magnetic_order": "none"}, "notes_on_the_results": {"notes": ["By Löwdin's projections, Sn1's valence shell holds 1.81 s and 1.92 p electrons, of which the p orbital along the axis of Vzz holds 0.68 electrons, and the two across it 0.62 each on average; Sn2's valence shell holds 1.81 s and 1.90 p electrons, of which the p orbital along the axis of Vzz holds 0.67 electrons, and the two across it 0.61 each on average. These counts move charge from anions to cations, so they compare only between sites with like neighbours, and to about 0.03 electron. In our tests an imbalance of under 0.2 electron followed the gradient poorly. In a few test crystals an s electron was worth about +3.6 mm/s of shift, and a p electron −0.4."]}, "run_times": {"this_property": ["r²SCAN+rVV10 single point with electric field gradients, 2 runs (12 atoms): 16 s (576 k-points) and 16 s (288 k-points) on 16 vCPUs.", "r²SCAN+rVV10 single point (12 atoms, 288 k-points): 28 s on 16 vCPUs (Intel Xeon).", "Together these used 16 vCPU-minutes."]}}